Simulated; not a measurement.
{"fragment": "I", "formula": "I", "covered_by": "PF3*, 3 in the cell, or 2.9 a nm²", "face": "δ-Ni₂Si(100)", "about": "Part of a network of reactions for the thermal atomic layer deposition of Ni2Si on itself. The slab was cut from the crystal at rev-vdW-DF2's lattice (a = 5.016, b = 3.715, c = 7.040 Å), and is 6.9 Å thick, with its lowest 44% of atoms held and Ni outermost. In rev-vdW-DF2 it had the lowest surface energy, by only 1 to 3%, of 57 endings of 9 low-index faces that aren't polar, each in its smallest cell, at chemical potentials midway between those of the film's equilibria with its two neighbouring solids. In rev-vdW-DF2's tests of this slab with Cl, CO and an adatom, a finer k-mesh than the energies' moved an energy of adsorption by up to 0.007 eV (0.5%), a wider cell (where the site was the same) by 0.009 eV (0.7%), and more held layers by 0.07 eV (5.0%), where the percentages are of those energies' mean size. The film is taken to be this form of the crystal, though it may grow in another, or be amorphous.", "method": "Plane-wave PAW DFT in our DFT code. rev-vdW-DF2 made the structures and vibrations, from starts that learned potentials proposed, and r²SCAN+rVV10, optB88-vdW and RPBE are single points on those structures. optB88-vdW is close kin to rev-vdW-DF2, so their agreement shows little. RPBE has no dispersion, so it binds large fragments too weakly, to the slab and to each other. A star marks what is adsorbed. Energies are electronic, with no zero-point energy unless they say so. PET-MAD ran with D3 dispersion. The slab is Ni48Si24, with its lowest 32 atoms held, in a cell of 1.05 nm² by 22.5 Å, with a dipole correction. Its k-mesh is 2×2 shifted for structures and 3×3 for energies, which are extrapolated from a Gaussian smearing of 0.2 eV. Each energy had a search for lower electronic states. rev-vdW-DF2's also tested for a magnet, and the other methods have spin only where it found one. In a bond or a structure the slab's atoms are marked (s) and the layer's (l), and z is from the slab's highest atom under the layer alone. Atoms count as bonded within 1.22 times the sum of their covalent radii plus 0.1 Å, and hollows of different stacking aren't told apart. Wavenumbers are with the slab held still, so by the reduced mass the stretch of a bond to one of its atoms is too low, by up to about half where that atom is much the lighter. The layer is held still too, so the stretch of a heavy atom's bond to one of its light atoms can be several times too low. The layer's copies are spectators, and whatever the equation names is added to them. Every structure has that same count, which stay whole on the slab but are arranged anew, and its energy is taken against the layer alone, as its own search arranged it, which needn't be the lowest way. What is added can squeeze the spectators into the rest of a small cell, which can cost more than on a wide face at this coverage. Only a metal atom that is added, bare or in a complex, may bond to spectators, and not if one of its ligands is their like. Any other bond to one counts as another species, and so as another step. Whether such a layer would form, or last at a process's temperature, isn't tested here.", "the_layer_alone_in_rev-vdW-DF2": {"copies_by_their_bonds": {"P to 1 Ni": 3}}, "known_errors": ["Against 9 binding energies of H, O and small molecules on Ru, Rh and Ir, derived from measurements, the mean absolute error was 0.33 eV (29% of the mean size) in rev-vdW-DF2, 0.49 (43%) in r²SCAN+rVV10, 0.33 (29%) in optB88-vdW and 0.29 (25%) in RPBE. In rev-vdW-DF2, all of them were too strong. RPBE's error is mostly that of NH₃ and two alkanes, which it binds too weakly or not at all. In rev-vdW-DF2, 7 differences between them of over 0.2 eV (0.61 on average) were 25% off, and 100% had the right sign. So rev-vdW-DF2 missed our pass mark (0.2 eV and 25%, with differences under 50% off and 85% right in sign). Trends between faces are barely tested. No measured case had a halogen, a precursor or a large ligand, or was on Mo or a compound.", "That check is of clean faces. Among spectators only two values were checked, water's binding among O on Ru and CO's barrier to burning among O on Rh (with 0.44 of a layer, against the measured 0.5), and the mean absolute error was 0.18 eV (20% of the mean size) in rev-vdW-DF2, 0.33 (37%) in r²SCAN+rVV10, 0.18 (21%) in optB88-vdW and 0.27 (30%) in RPBE. These are too few for a pass.", "A lower arrangement may exist. A fragment that is no step's reactant has seldom had such a start.", "Of 161 random states and tops on covered faces, a search twice as long from another seed found one lower by over 0.1 eV for 29 (18%), by 1.12 eV at most, and only a higher one for 25. It found one for 1 of the 2 that had none.", "In 14 random cases with no spin in the narrower cells, VASP's r²SCAN+rVV10 gave the saddles' heights over their two ends within 0.008 eV of this program's on average (1.0% of their mean size), and 0.04 eV at worst."], "search": "The learned potential PET-MAD relaxed 64 starts, and then 32 changes to the lowest. Some were set aside, as a spectator broke up (2 starts). Another learned potential relaxed the lowest again. DFT relaxed 4 of the proposed structures.", "reaction": "I(g) → I*", "its_energy_eV": {"covered": {"rev-vdW-DF2": -2.9, "r²SCAN+rVV10": -3.01, "optB88-vdW": -2.9, "RPBE": -2.17, "range": "0.84 eV, 31% of their mean size (0.11 eV without RPBE)", "signs": "agree"}, "clean": {"rev-vdW-DF2": -3.11, "r²SCAN+rVV10": -3.24, "optB88-vdW": -3.06, "RPBE": -2.54}}, "rise_from_the_clean_face_eV": {"rev-vdW-DF2": 0.21, "r²SCAN+rVV10": 0.22, "optB88-vdW": 0.17, "RPBE": 0.37, "range": "0.20 eV, 82% of their mean size (0.05 eV without RPBE)", "signs": "agree"}, "in_rev-vdW-DF2": {"bonded": "I to 2 Ni", "bonded_on_the_clean_face": "I to 2 Ni", "bonds_to_the_slab_Å": {"I1–Ni(s)": [2.56, 2.57]}, "bader_charge_e": -0.2, "work_function_eV": {"the_layer_alone": 5.45, "with_it": 5.48}, "wavenumbers_cm-1": "45 68 127", "to_the_nearest_spectators_Å": ["I1–P(l) 4.04", "I1–P(l) 4.04", "I1–F(l) 4.48"], "structure_Å": "I1 0.00 0.00 1.94; Ni(s) 0.58 0.61 -0.48; Ni(s) -1.16 -1.22 0.00; P(l) 1.04 -3.91 2.00; P(l) -3.96 0.83 2.00; F(l) 2.99 3.16 3.04"}, "run_times": ["a search for a fragment's layers with the learned potential PET-MAD (120 atoms): 4,139 s on 16 vCPUs (AMD EPYC).", "anneals by molecular dynamics, and relaxations with a learned potential, and not DFT (84 atoms): 119 s on one shared H100.", "relaxations with a learned potential, and not DFT, 2 runs (84 to 85 atoms): 1 to 2 s each on one shared H100.", "rev-vdW-DF2 relaxation of a slab in our DFT code, 9 runs (84 to 85 atoms): 77 to 197 s each on 16 vCPUs (AMD EPYC, Intel Xeon).", "rev-vdW-DF2 single point on a slab in our DFT code, with a search for lower electronic states, 3 runs (84 to 85 atoms): 38 to 391 s each on 16 vCPUs (AMD EPYC).", "a search for a fragment's poses with the learned potential PET-MAD (73 atoms): 57 s on 16 vCPUs (AMD EPYC).", "a search for a fragment's poses among spectators with the learned potential PET-MAD (85 atoms): 298 s on 16 vCPUs (AMD EPYC).", "r²SCAN+rVV10 single point on a slab in our DFT code, with a search for lower electronic states, 2 runs (84 to 85 atoms): 137 to 178 s each on 16 vCPUs (AMD EPYC).", "optB88-vdW single point on a slab in our DFT code, with a search for lower electronic states, 2 runs (84 to 85 atoms): 49 to 66 s each on 16 vCPUs (AMD EPYC).", "RPBE single point on a slab in our DFT code, with a search for lower electronic states, 2 runs (84 to 85 atoms): 39 to 46 s each on 16 vCPUs (AMD EPYC).", "rev-vdW-DF2 force constants of an adsorbate by finite differences in our DFT code (85 atoms): 108 s on 16 vCPUs (AMD EPYC)."]}